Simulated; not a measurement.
{"formula": "LaTeI", "space_group": "Pmmn", "property": "Bader charges", "method": {"name": "r²SCAN+rVV10, with Bader's analysis of the density", "program": "our DFT code", "known_error": "In our tests on over 100 crystals, our DFT code's and VASP's mean charges of an element differed by 0.01 e in the median, and by about 0.3 e at most, in perchlorates, where our DFT code's match a calculation with all the electrons."}, "notes": ["A Bader charge is not an oxidation state: in a salt it's usually smaller, and in an alloy it also counts how the atoms share the space.", "Our own script averages the atoms' charges, and gives any maximum of the density on a bond between two like atoms of a non-metal or metalloid to those atoms.", "The values leave out spin–orbit coupling.", "The remaining notes are on the crystal's structure and ground state.", "The gap in r²SCAN+rVV10 is typically 20 to 30% too narrow, by our tests.", "With spin–orbit coupling a gap in r²SCAN+rVV10 is usually too narrow, so it needn't be nearer the real one than the gap without."], "caution": "The crystal's structure or ground state is in some doubt; see the notes after the results.", "structure": {"origin_choice": 2, "cell": {"a": 4.657, "b": 6.341, "c": 8.743}, "sites": [["La", "2a", 0.25, 0.25, 0.1511], ["Te", "2b", 0.25, 0.75, 0.105], ["I", "2b", 0.25, 0.75, 0.6001]], "relaxed_in": "r²SCAN+rVV10", "starting_structure": "a calculated one, made by putting other elements into a structure from the Materials Project or the Crystallography Open Database and relaxing it with the learned potential PET-OMat"}, "values": {"mean_charges_e": {"La": 1.8, "Te": -1.15, "I": -0.65}, "mean_basin_volumes_Å3": {"La": 23.7, "Te": 49.9, "I": 53.9}}, "ground_state": {"method": "r²SCAN+rVV10", "program": "our DFT code", "energy_above_hull_meV_per_atom": 76, "magnetic_order": "none"}, "notes_on_the_results": {"notes": ["The remaining notes are on the crystal's structure and ground state.", "The crystal's relaxation moved far from the starting structure."]}, "run_times": {"this_property": ["Our DFT code, r²SCAN+rVV10 single point with Bader charges (6 atoms, 144 k-points): 19 s on 4 vCPUs (Intel Xeon)."]}}